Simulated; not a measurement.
{"title": "In dissolved in ε-TaN", "series": ["Guests in ε-TaN, between the sites", "Guests in ε-TaN, on the N site", "Guests in ε-TaN, on the Ta site", "In in conducting nitrides, between the sites", "In in conducting nitrides, on a metal's site", "In in conducting nitrides, on a non-metal's site"], "method": "Plane-wave PAW DFT in our DFT code, in a neutral periodic cell of the ideal crystal, of fixed size, at 0 K, with no zero-point energy or spin–orbit coupling. The learned potentials PET-MAD-S 1.6 and PET-OMat-S 1.0 proposed starting structures, and give none of the values. r²SCAN relaxed them with quicker settings: a 2×2×2 k-mesh, a smearing of 0.2 eV, coarser grids, larger cores for a host's late metals, and plane waves that fade out around 390 eV. r²SCAN's energies are single points at those structures, on a 5×4×4 mesh (interpolated from a coarser one) with that cutoff at 510 eV and a search for lower electronic and magnetic states, and are extrapolated from a smearing of 0.1 eV to none. PBEsol, RPBE and optB86b-vdW gave single points on the coarse mesh, with spin only where r²SCAN has moments and with those structures stretched to each one's own lattice, and take r²SCAN's correction for the mesh. Tantalum has 13 valence electrons.", "definitions": "A solution energy is that of putting one guest atom in the crystal, and is positive where that costs energy. The guest comes from body-centred tetragonal In. A removed host atom goes to a reservoir at either of two limits. Each is where the host meets that pure element (body-centred cubic Ta; N₂ gas) or, if that comes first, where the other element's vacancies cost nothing. Each method has its own limits, which are named as in r²SCAN. These are outer bounds, which ignore antisites, the host's other compounds and any that the guest would form. A relaxation volume is by how much the defect would swell the crystal at a fixed shape (which the bulk modulus also assumes), from the cell's pressure. The strain energy is roughly what that swelling would take off the solution energy, and hasn't been taken off. A route's highest saddle includes the making of any vacancy, and so is its activation energy in equilibrium, along its easiest direction. Routes and sites that aren't listed aren't compared, and may be lower.", "known_errors": "These solution energies haven't been checked against measurements. Interstitials' barriers in compounds haven't been checked against measurements. In compounds, activation energies were on average 51% off the measured ones, and 9 of 10 were too high. That misses our mark for the values. In tests, a final mesh 1.6 times as dense moved 9 solution energies by 0.03 eV on average (0.9% of their size, and 0.06 eV at most). Cells of twice the size moved 15 solution energies by 0.05 eV on average (1.4% of their size, and 0.19 eV at most). VASP in our DFT code's place moved 9 solution energies by 0.01 eV on average (0.3% of their size, and 0.03 eV at most).", "doubts": ["Some of these results are doubtful; see the notes after them."], "host": {"name": "ε-TaN", "structure": "the hexagonal ε phase", "space_group": "P-62m (189)", "r²SCAN lattice constants, Å": [5.201, 5.201, 2.909], "r²SCAN bulk modulus, GPa": 324, "supercell": "270 sites, at least 14.55 Å from their images", "formation energy, eV per atom": {"r²SCAN": -1.35, "PBEsol": -1.34, "RPBE": -0.98, "optB86b-vdW": -1.34}, "r²SCAN mean Bader charges, e": {"Ta": 1.72, "N": -1.72}, "r²SCAN chemical potentials, in eV from the pure elements'": {"Ta-rich": {"Ta": 0.0, "N": -2.7}, "N-rich": {"Ta": -2.7, "N": 0.0}}}, "sites": {"on the Ta site": {"solution energy, eV": {"against pure Ta": {"r²SCAN": 4.07, "PBEsol": 3.95, "RPBE": 3.96, "optB86b-vdW": 4.0}, "Ta-rich": {"r²SCAN": 4.07, "PBEsol": 3.95, "RPBE": 3.96, "optB86b-vdW": 4.0}, "N-rich": {"r²SCAN": 1.37, "PBEsol": 1.26, "RPBE": 1.99, "optB86b-vdW": 1.32}}, "agreement": "r²SCAN, PBEsol, RPBE and optB86b-vdW put its value against pure Ta from 3.95 to 4.07 eV, a spread of 3% of r²SCAN's value.", "in r²SCAN": {"guest's nearest atoms' distances, Å": {"N": [2.2, 2.2, 2.2]}, "guest's Bader charge, e": 0.97, "guest's Bader volume, Å³": 14.9, "guest's moment, μB": 0.0, "relaxation volume, Å³": 3.3, "those distances in the perfect crystal, Å": {"N": [2.04, 2.04, 2.04]}, "guest's distance from the site, Å": 0.0, "largest move of a host atom, Å": 0.16, "strain energy of the fixed cell, eV": 0.0, "atoms around the guest (x y z from it, Å)": "N -1.10 1.91 0.00; N -1.10 -1.91 0.00; N 2.20 0.00 0.00; Ta 0.00 0.00 2.95; Ta 0.00 0.00 -2.95; N -3.15 0.00 0.00; N 1.58 -2.73 0.00; N 1.58 2.73 0.00; Ta -2.61 1.51 1.46; Ta -2.61 -1.51 1.46; Ta -2.61 1.51 -1.46; Ta -2.61 -1.51 -1.46; Ta 2.62 -1.50 1.46; Ta 2.62 1.50 1.46; Ta 2.62 -1.50 -1.46; Ta 2.62 1.50 -1.46; Ta 0.00 -3.02 1.46; Ta 0.00 -3.02 -1.46; Ta 0.00 3.02 1.46; Ta 0.00 3.02 -1.46", "each Wyckoff site's energy over the lowest, with the quicker settings, eV": [["1a", 0.0], ["2d", 0.66]]}}, "on the N site": {"solution energy, eV": {"against pure N": {"r²SCAN": 12.14, "PBEsol": 11.71, "RPBE": 11.04, "optB86b-vdW": 11.69}, "Ta-rich": {"r²SCAN": 9.44, "PBEsol": 9.03, "RPBE": 9.07, "optB86b-vdW": 9.01}, "N-rich": {"r²SCAN": 12.14, "PBEsol": 11.71, "RPBE": 11.04, "optB86b-vdW": 11.69}}, "agreement": "r²SCAN, PBEsol, RPBE and optB86b-vdW put its value against pure N from 11.04 to 12.14 eV, a spread of 9% of r²SCAN's value.", "in r²SCAN": {"guest's nearest atoms' distances, Å": {"Ta": [2.41, 2.53, 2.53, 2.65, 2.65, 2.96], "N": [2.81, 2.83, 2.83]}, "guest's Bader charge, e": -0.64, "guest's Bader volume, Å³": 18.4, "guest's moment, μB": 0.01, "relaxation volume, Å³": 20.0, "those distances in the perfect crystal, Å": {"Ta": [2.04, 2.16, 2.16, 2.16, 2.16]}, "guest's distance from the site, Å": 0.68, "largest move of a host atom, Å": 1.0, "strain energy of the fixed cell, eV": 0.13, "atoms around the guest (x y z from it, Å)": "Ta 1.15 -2.00 0.69; Ta -2.15 0.28 -1.30; Ta 0.83 2.00 -1.30; Ta -2.00 0.25 1.72; Ta 0.78 1.86 1.72; N -0.36 0.62 -2.72; N 2.34 1.57 0.24; N -2.53 -1.24 0.24; Ta 0.67 -1.16 -2.64; N 2.97 -1.22 0.25; N -0.43 -3.18 0.25; N -0.32 0.56 3.16; N 0.18 3.33 0.24; N -2.98 1.51 0.24"}}, "added, as an interstitial": {"solution energy, eV": {"r²SCAN": 12.03, "PBEsol": 11.6, "RPBE": 11.44, "optB86b-vdW": 11.47}, "agreement": "r²SCAN, PBEsol, RPBE and optB86b-vdW put it from 11.44 to 12.03 eV, a spread of 5% of r²SCAN's value.", "in r²SCAN": {"form": "The guest is on a site of N, 0.66 Å from its centre. Empty or shared site: Ta (1.4 Å from the guest). An atom of Ta (2.4 Å from the guest) lies off the sites, 2.02 Å from an atom of N. An atom of N (2.8 Å from the guest) lies off the sites, 2.01 Å from an atom of Ta.", "guest's nearest atoms' distances, Å": {"Ta": [2.41, 2.53, 2.53, 2.69, 2.69, 2.97], "N": [2.8, 2.85, 2.85, 2.85]}, "guest's Bader charge, e": -0.58, "guest's Bader volume, Å³": 18.3, "guest's moment, μB": 0.01, "relaxation volume, Å³": 26.2, "atoms around the guest (x y z from it, Å)": "Ta -2.31 0.00 0.68; Ta 1.31 1.73 -1.30; Ta 1.31 -1.73 -1.30; Ta 1.20 1.67 1.72; Ta 1.20 -1.67 1.72; N 0.70 0.00 -2.71; N 0.16 2.83 0.23; N 0.16 -2.83 0.23; N 2.34 0.00 1.63; Ta -1.36 0.00 -2.64; N -2.56 1.96 0.26; N -2.56 -1.96 0.26; N 0.53 0.00 3.26; N 2.80 1.90 0.18; N 2.80 -1.90 0.18", "strain energy of the fixed cell, eV": 0.23}}}, "compared": {"Ta-rich": {"lowest of these sites": {"r²SCAN": "Ta site", "PBEsol": "Ta site", "RPBE": "Ta site", "optB86b-vdW": "Ta site"}, "each route's highest saddle over the guest on its lowest site, eV": {"as an interstitial": {"r²SCAN": 10.81, "PBEsol": 10.35, "RPBE": 10.13, "optB86b-vdW": 10.15}, "by Ta vacancies": {"r²SCAN": 7.35, "PBEsol": 7.63, "RPBE": 6.4, "optB86b-vdW": 7.36}}, "lowest of these routes": {"r²SCAN": "by Ta vacancies", "PBEsol": "by Ta vacancies", "RPBE": "by Ta vacancies", "optB86b-vdW": "by Ta vacancies"}}, "N-rich": {"lowest of these sites": {"r²SCAN": "Ta site", "PBEsol": "Ta site", "RPBE": "Ta site", "optB86b-vdW": "Ta site"}, "each route's highest saddle over the guest on its lowest site, eV": {"as an interstitial": {"r²SCAN": 13.51, "PBEsol": 13.03, "RPBE": 12.09, "optB86b-vdW": 12.83}, "by Ta vacancies": {"r²SCAN": 4.65, "PBEsol": 4.94, "RPBE": 4.43, "optB86b-vdW": 4.68}}, "lowest of these routes": {"r²SCAN": "by Ta vacancies", "PBEsol": "by Ta vacancies", "RPBE": "by Ta vacancies", "optB86b-vdW": "by Ta vacancies"}}}, "notes_on_the_results": {"doubts": ["The route as an interstitial has doubts, which its own record lists.", "The route by Ta vacancies has doubts, which its own record lists."]}, "run_times": ["r²SCAN relaxation of the perfect supercell, in our DFT code (270 atoms): 568 s on 16 vCPUs (AMD EPYC).", "r²SCAN single points at the full cutoff, on the fine mesh with a search for lower electronic states, and on the coarse mesh, in our DFT code (270 atoms): 63 s on one H200.", "single points in PBEsol, RPBE, optB86b-vdW, in our DFT code (270 atoms): 1,193 s on 8 vCPUs (AMD EPYC).", "relaxations of a reference crystal or molecule in each functional, in our DFT code, 8 runs (1 to 6 atoms): 5 to 84 s each on 8 vCPUs (AMD EPYC, Intel Xeon).", "a search for single sites' forms with the learned potential PET-OMat-S 1.0, which only proposes structures, 2 runs (270 atoms): 230 to 282 s each on 4 vCPUs (Intel Xeon).", "r²SCAN relaxations of one site, in our DFT code, 2 runs (270 atoms): 771 to 1,029 s each on 8 vCPUs (AMD EPYC).", "r²SCAN single points at the full cutoff, on the fine mesh with a search for lower electronic states, and on the coarse mesh, in our DFT code, 9 runs (270 to 271 atoms): 86 to 211 s each on one H100.", "single points in PBEsol, RPBE, optB86b-vdW, in our DFT code, 3 runs (270 to 271 atoms): 22 to 201 s each on one H100.", "a search for forms and paths with the learned potential PET-OMat-S 1.0, which only proposes structures, 2 runs (271 atoms): 3,410 to 5,161 s each on 8 vCPUs (AMD EPYC, Intel Xeon).", "a stretch of the search for the lowest path, which is many r²SCAN relaxations and elastic bands, in our DFT code (271 atoms): 1,682 s on one H100."]}